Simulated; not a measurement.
{"formula": "K2AuTaSe4", "space_group": "Fddd", "property": "relaxed structure and formation energy", "method": {"name": "r²SCAN+rVV10", "program": "dft"}, "notes": ["A learned potential took the relaxation's first steps, and DFT finished it. No distortion of lower symmetry was looked for, except any that an order of spins or orbitals brings, so the crystal may be unstable against one.", "The values with spin–orbit coupling rest on a further run, with no atom moved. All the others leave it out.", "The hull is built from a list of measured and predicted phases of these elements, in the same method. Most of those were relaxed by a learned potential and then loosely by DFT, which in a few left the potential's cell as it was.", "In our tests the cohesive energies of 22 transition metals missed by 0.4 eV per atom on average, and a compound carries its elements' errors in proportion.", "The formation energy is relative to bcc K, fcc Au, bcc Ta and trigonal Se.", "Our list of phases has no other structure of this formula, so none was compared.", "The gap in r²SCAN+rVV10 is typically 20 to 30% too narrow, by our tests."], "structure": {"origin_choice": 2, "cell": {"a": 5.933, "b": 13.489, "c": 23.48}, "sites": [["K", "16g", 0.125, 0.125, 0.4423], ["Au", "8a", 0.125, 0.125, 0.125], ["Ta", "8b", 0.125, 0.125, 0.625], ["Se", "32h", 0.0965, 0.2676, 0.9356]], "relaxed_in": "r²SCAN+rVV10", "before_relaxation": {"source": "a guess, made by putting other elements into another crystal's structure, and relaxing or resizing it with learned potentials", "space_group": "Fddd", "origin_choice": 2, "cell": {"a": 5.965, "b": 13.728, "c": 23.886}, "sites": [["K", "16g", 0.125, 0.125, 0.4417], ["Au", "8a", 0.125, 0.125, 0.125], ["Ta", "8b", 0.125, 0.125, 0.625], ["Se", "32h", 0.0983, 0.2696, 0.9343]]}}, "values": {"formation_energy_eV_per_atom": -1.007, "energy_above_hull_meV_per_atom": 2, "cohesive_energy_eV_per_atom": 4.11, "band_gap_eV": 2.05, "gap_is_direct": true, "least_direct_gap_eV": 2.05, "density_g_per_cm3": 5.46, "volume_Å3_per_atom": 29.36, "magnetic_order": "none", "formation_energy_with_spin_orbit_eV_per_atom": -1.005, "band_gap_with_spin_orbit_eV": 2.03, "least_direct_gap_with_spin_orbit_eV": 2.03, "dimensions_of_bonding": 3, "is_polar": false, "nearest_neighbours_Å": {"Ta–Se": 2.42, "Au–Se": 2.62, "K–Se": 3.4}, "neighbours": {"K": "8 Se at 3.40 to 3.68 Å", "Au": "4 Se at 2.62 Å and 2 Ta at 2.97 Å [AuSe₄ tetrahedron, angles 102 to 114°]", "Ta": "4 Se at 2.42 Å and 2 Au at 2.97 Å [TaSe₄ tetrahedron, angles 106 to 114°]", "Se": "1 Ta at 2.42 Å, 1 Au at 2.62 Å (Ta–Se–Au 72°) and 4 K at 3.40 to 3.68 Å"}, "lowest_mixture_of_other_formulas": [{"formula": "K3TaSe4", "space_group": "Cmc2_1", "share_of_atoms": 0.5, "formation_energy_eV_per_atom": -1.31, "structure_is_from": "our own calculations"}, {"formula": "KTaSe3", "space_group": "Pnma", "share_of_atoms": 0.312, "formation_energy_eV_per_atom": -1.098, "structure_is_from": "our own calculations"}, {"formula": "AuSe", "space_group": "C2/m", "share_of_atoms": 0.125, "formation_energy_eV_per_atom": -0.088, "structure_is_from": "the Materials Project"}, {"formula": "Au", "share_of_atoms": 0.062}], "energy_above_that_mixture_meV_per_atom": 2}, "notes_on_the_results": {"notes": ["Through its 4 Se, Au shares edges with 2 Ta. Through its 4 Se, Ta shares edges with 2 Au. That count leaves out K.", "The relaxed crystal is itself among the listed phases, one built by analogy with a form of K₂CuTaSe₄.", "No moments survive from a start with parallel spins.", "The band gap is direct, at a point near k = (0.48, 0, 0). Here k is in the reciprocal axes of the conventional cell."], "on_the_method": {"known_error": "On compounds with a large volume per atom in our tests, it missed measured formation enthalpies by 0.06 eV per atom and volumes by 1.7% on average. Its competing phases and elements may have used any of our builds. Put on one zero, their energies agreed within 0.13 meV per atom in nine of ten, but about one magnetic run in fifty ended in another state."}}, "run_times": {"relaxation_and_ground_state": ["The learned potential PET-MAD, first guess at the structure, which DFT may not use (16 atoms): 14 s on 4 vCPUs (Intel Xeon).", "r²SCAN+rVV10 single point, 2 runs (16 atoms, 20 k-points): 12 s and 27 s (spin-polarised) on 4 vCPUs (Intel Xeon).", "r²SCAN+rVV10 single point (16 atoms, 120 k-points): 10 s on 16 vCPUs (Intel Xeon).", "r²SCAN+rVV10 relaxation (16 atoms, 20 k-points, 7 steps): 9 s on 16 vCPUs (Intel Xeon).", "r²SCAN+rVV10 single point with band energies, 2 runs (16 atoms, 20 k-points): 13 s (bands at 45 k-points) and 22 s (bands at 43 k-points) on 16 vCPUs (Intel Xeon).", "r²SCAN+rVV10 single point with band energies (16 atoms, 20 k-points, bands at 9 k-points): 15 s on 4 vCPUs (Intel Xeon).", "r²SCAN+rVV10+SOC single point with band energies (16 atoms, 20 k-points, bands at 9 k-points): 18 s on 16 vCPUs (Intel Xeon).", "Together these used 24 vCPU-minutes."]}}